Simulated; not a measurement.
{"formula": "SnF4", "space_group": "I4/mmm", "property": "quasiparticle band gap", "method": {"name": "G₀W₀ from r²SCAN, without phonons or spin–orbit coupling, but for the values that name the coupling", "program": "dft", "known_error": "In our tests on 11 crystals to which it gave over 7 eV, G₀W₀ from r²SCAN missed the measured band gap by 0.45 eV on average and by up to 0.9, and was too wide in all five oxides and too narrow in three of four fluorides."}, "notes": ["For the gap with spin–orbit coupling, each band edge is moved as the coupling moves it in r²SCAN.", "Excitons absorb light below this gap: in our calculations on halides by 0.1 eV in a network with a narrow gap, as in PbI₂, and by 0.5 to 2.3 eV where the gap is wide or the complexes are separate, as in NaCl, LiF and Cs₂TiBr₆.", "The DFT code gives the quasiparticle levels, and our own scripts extrapolate them in plane waves and k-points and interpolate them onto a denser mesh of k-points.", "Coordinates of k are in the reciprocal axes of the conventional cell."], "caution": "The crystal's structure or ground state is in some doubt; see the notes after the results.", "structure": {"cell": {"a": 4.062, "c": 7.67}, "sites": [["Sn", "2a", 0, 0, 0], ["F", "4c", 0, 0.5, 0], ["F", "4e", 0, 0, 0.2462]], "relaxed_in": "r²SCAN+rVV10", "starting_structure": "a measured one from the Crystallography Open Database"}, "values": {"band_gap_eV": 7.73, "gap_type": "indirect", "valence_top_at": "zone-boundary point k = (0.5, 0.5, 0)", "conduction_bottom_at": "Γ", "least_direct_gap_eV": 7.91, "least_direct_gap_at": "Γ", "numerical_error_eV": 0.09, "quasiparticle_weight_at_valence_top": 0.78, "quasiparticle_weight_at_conduction_bottom": 0.86, "gap_between_the_same_states_in_r²SCAN_eV": 4.23, "gap_between_the_same_states_with_bare_exchange_eV": 16.0, "band_gap_with_spin_orbit_eV": 7.73, "least_direct_gap_with_spin_orbit_eV": 7.9}, "ground_state": {"method": "r²SCAN+rVV10", "program": "dft", "energy_above_hull_meV_per_atom": 0, "band_gap_eV": 4.2, "band_gap_with_spin_orbit_eV": 4.2, "magnetic_order": "none"}, "notes_on_the_results": {"notes": ["G₀W₀ starts from r²SCAN without rVV10, whose gap on this structure is 4.23 eV.", "On 128 k-points, with the screening and the empty bands cut off at 100 eV, G₀W₀'s gap is an unconverged 7.27 eV. Extrapolating the mesh, from 32 and 128 points, changes that by −0.01 eV. Extrapolating the basis, by runs with harder PAW files and cutoffs of up to 400 eV on a coarser mesh, and by a remainder that is fitted to higher cutoffs in small cells, changes it by +0.47 eV. The numerical error is about ±0.09 eV, mostly from the basis.", "Leaving out phonons usually makes so wide a gap wider than the real one, but G₀W₀ itself can fall short here, and the two errors then partly cancel: against measured gaps with the phonons' narrowing removed, G₀W₀ from r²SCAN was 0.3 eV too narrow in MgO and 0.9 in LiF.", "Spin–orbit coupling changes r²SCAN's gap by under 0.02 eV.", "The remaining notes are on the crystal's structure and ground state.", "Learned potentials relaxed some other structures of this formula and put them higher, and DFT didn't calculate them, so one may still be lower."]}, "run_times": {"this_property": ["G₀W₀@r²SCAN quasiparticle energies with their ground state, 6 runs (5 atoms): from 6 s (32 k-points, 165 bands, 100 eV screening cutoff) to 61 s (16 k-points, 1,175 bands, 400 eV screening cutoff) on 4 vCPUs (AMD EPYC), summing to 2.0 min.", "r²SCAN+rVV10 single point with band energies (5 atoms, 128 k-points, bands at 15 k-points): 5 s on 4 vCPUs (AMD EPYC).", "r²SCAN single point, 2 runs (5 atoms): 4 s (128 k-points) and 6 s (600 k-points) on 4 vCPUs (AMD EPYC).", "r²SCAN single point with band energies, 2 runs (5 atoms, 128 k-points): 5 s (bands at 7 k-points) and 7 s (bands at 90 k-points) on 4 vCPUs (AMD EPYC).", "r²SCAN+SOC single point with band energies (5 atoms, 128 k-points, with a search for the band edges over many further k-points): 8 s on 4 vCPUs (AMD EPYC).", "Together these used 10 vCPU-minutes."]}}